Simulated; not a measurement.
{"formula": "C16H18O4", "space_group": "P-1", "property": "Bader charges", "method": {"name": "r²SCAN+rVV10, with Bader's analysis of the density", "program": "our DFT code", "known_error": "In our tests on over 100 crystals, our DFT code's and VASP's mean charges of an element differed by 0.01 e in the median, and by about 0.3 e at most, in perchlorates, where our DFT code's match a calculation with all the electrons."}, "notes": ["Sites are numbered by element in the order of the structure's list, and are given only where an element's atoms differ by 0.05 e or more.", "A Bader charge is not an oxidation state: in a salt it's usually smaller, and in an alloy it also counts how the atoms share the space.", "Our own script averages the atoms' charges, and gives any maximum of the density on a bond between two like atoms of a non-metal or metalloid to those atoms.", "The remaining notes are on the crystal's structure and ground state.", "In a crystal of molecules, the gap in r²SCAN+rVV10 was typically 35 to 45% narrower than by G₀W₀ in our tests."], "values": {"mean_charges_e": {"C": 0.24, "H": 0.04, "O": -1.17}, "charges_of_unlike_sites_e": {"C1": 1.05, "C2": 0.44, "C3": 0.0, "C4": 0.0, "C5": 0.01, "C6": -0.05, "C7": 0.44, "C8": 1.03, "C9": 0.01, "C10": -0.03, "C11": -0.02, "C12": -0.01, "C13": 0.01, "C14": -0.05, "C15": 0.02, "C16": 1.03, "H1": 0.04, "H2": 0.01, "H3": 0.05, "H4": 0.07, "H5": 0.03, "H6": 0.03, "H7": 0.04, "H8": 0.03, "H9": 0.09, "H10": 0.06, "H11": 0.06, "H12": 0.02, "H13": 0.03, "H14": 0.06, "H15": 0.04, "H16": 0.01, "H17": 0.05, "H18": 0.06, "O1": -1.05, "O2": -1.21, "O3": -1.21, "O4": -1.2}, "mean_basin_volumes_Å3": {"C": 7.3, "H": 6.0, "O": 17.2}}, "structure": {"cell": {"a": 6.629, "b": 8.529, "c": 11.268, "alpha": 101.67, "beta": 98.83, "gamma": 103.72}, "sites": [["C", "2i", -0.0009, 0.0911, 0.3506], ["C", "2i", 0.0553, 0.037, 0.2245], ["C", "2i", 0.0669, 0.7506, 0.1382], ["C", "2i", 0.0709, 0.1273, 0.8631], ["C", "2i", 0.1513, 0.7535, 0.2744], ["C", "2i", 0.1944, 0.2255, 0.4291], ["C", "2i", 0.2353, 0.3137, 0.24], ["C", "2i", 0.2615, 0.8134, 0.0888], ["C", "2i", 0.2916, 0.0494, 0.2648], ["C", "2i", 0.299, 0.604, 0.6949], ["C", "2i", 0.315, 0.9224, 0.3422], ["C", "2i", 0.344, 0.2376, 0.3373], ["C", "2i", 0.3701, 0.3882, 0.1574], ["C", "2i", 0.3786, 0.9958, 0.1498], ["C", "2i", 0.414, 0.5025, 0.7656], ["C", "2i", 0.4266, 0.6697, 0.6072], ["H", "2i", 0.0208, 0.3749, 0.9164], ["H", "2i", 0.0162, 0.7329, 0.3199], ["H", "2i", 0.11, 0.1095, 0.9561], ["H", "2i", 0.1565, 0.3427, 0.4612], ["H", "2i", 0.141, 0.5303, 0.6418], ["H", "2i", 0.1754, 0.4105, 0.2904], ["H", "2i", 0.2192, 0.177, 0.8351], ["H", "2i", 0.2234, 0.6524, 0.2795], ["H", "2i", 0.2565, 0.1868, 0.5105], ["H", "2i", 0.2802, 0.7084, 0.7632], ["H", "2i", 0.2925, 0.9593, 0.4362], ["H", "2i", 0.2878, 0.4618, 0.1091], ["H", "2i", 0.3176, 0.4547, 0.8274], ["H", "2i", 0.3546, 0.0654, 0.08], ["H", "2i", 0.3974, 0.2928, 0.0866], ["H", "2i", 0.432, 0.3957, 0.6996], ["H", "2i", 0.4763, 0.9105, 0.3497], ["H", "2i", 0.4512, 0.9925, 0.8273], ["O", "2i", 0.0528, 0.1762, 0.17], ["O", "2i", 0.1673, 0.9613, 0.6203], ["O", "2i", 0.3258, 0.7272, 0.0121], ["O", "2i", 0.3535, 0.6444, 0.4968]], "relaxed_in": "r²SCAN+rVV10", "starting_structure": "a measured one from the Crystallography Open Database"}, "ground_state": {"method": "r²SCAN+rVV10", "program": "our DFT code", "energy_above_hull_meV_per_atom": 186, "magnetic_order": "none"}, "run_times": {"this_property": ["Our DFT code, r²SCAN+rVV10 single point with Bader charges (76 atoms, 72 k-points): 61 s on 16 vCPUs (Intel Xeon)."]}}